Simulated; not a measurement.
{"formula": "MnGa2S4", "space_group": "C2/c", "property": "lattice thermal conductivity", "of": {"temperature_K": 600}, "method": {"name": "the phonons' Boltzmann equation with three-phonon, four-phonon and isotope scattering but none by spins, and wave-like tunnelling between branches, on forces from r²SCAN", "program": "The DFT code, phono3py 4.13 and FourPhonon 1.3, with our own scripts for the force constants", "known_error": "Our test against measurement left out runs that failed such a check."}, "notes": ["The forces are those of the antiferromagnetic state that was calculated, at 0 K. Heat that the spins carry is left out, and so is their scattering of phonons. That scattering would lower the lattice's part, above all where the spins are disordered. In our test at 300 K, MnF₂, MnO and MnTe, and NiO and Fe₂O₃ with a U, came out at 0.7 to 1.4 times their measured conductivities, but Cr₂O₃ at 3.4 times.", "An element's sites are numbered in the order in which the structure lists them.", "Wavevectors q are in the reciprocal axes of the conventional cell. After ≡ comes the shortest equivalent one.", "The remaining notes are on the crystal's structure and ground state.", "A real form can lie above another if it is made at high pressure or temperature. DFT can also misrank two forms, as r²SCAN puts rutile above anatase, and hcp Co above bcc.", "r²SCAN can choose the wrong magnetic order, or give one to a crystal that really has none."], "caution": "Some of these results are doubtful; see the notes after them.", "structure": {"cell": {"a": 12.857, "b": 22.582, "c": 6.398, "beta": 108.42}, "sites": [["Mn", "4e", 0, 0.0442, 0.25], ["Mn", "4e", 0, 0.2184, 0.25], ["Mn", "4e", 0, 0.8703, 0.25], ["Ga", "8f", 0.186, 0.2992, 0.8545], ["Ga", "8f", 0.2101, 0.3744, 0.3834], ["Ga", "8f", 0.2145, 0.4596, 0.8849], ["S", "8f", 0.106, 0.0441, 0.9803], ["S", "8f", 0.1077, 0.1325, 0.4813], ["S", "8f", 0.117, 0.3014, 0.4882], ["S", "8f", 0.1293, 0.3819, 1.0024], ["S", "8f", 0.1278, 0.2165, 0.9965], ["S", "8f", 0.138, 0.4592, 0.5021]], "relaxed_in": "r²SCAN", "starting_structure": "a measured one from the Crystallography Open Database"}, "values": {"conductivity_W_per_m_K": null}, "ground_state": {"method": "r²SCAN", "program": "dft", "energy_above_hull_meV_per_atom": 14, "magnetic_order": "antiferromagnetic"}, "notes_on_the_results": {"notes": ["The conductivity isn't settled, since the mesh of phonons is too coarse for it.", "The solution itself came to 1.32 W/(m K), as a mean over directions. That and the figures below may be far off, and count as no values. The force constants were fitted to the forces in 36 randomly displaced supercells, with Born charges found by perturbation theory with PBEsol+U, on the crystal as relaxed in that, with a U of 3.9 eV on Mn.", "By direction, the solution came to 0.89 W/(m K) along a, 1.38 along b and 1.81 along c, and its principal values are 0.75, 1.38 and 1.82. The lowest lies 3° from the normal to b and c.", "The heat capacity is 1.92 MJ/(m³ K). In displacements as large as classical thermal motion's, the cubic forces are 27% of the harmonic ones. The strongest bonds set that figure, which says little of a loosely held atom. Over all the modes, most of which carry little heat, the phonons' widths are on average 6.0% of their frequencies. Four-phonon collisions make 16% of the scattering of those that carry the heat.", "Half of the heat is carried by phonons below 37 cm⁻¹, and nine tenths below 71, in a spectrum that reaches 439. Half is carried by free paths of over 29 nm, in modes that hold 0.31% of the heat capacity. Half is carried by phonons that are faster than 2.6 km/s, and half by those that live longer than 10 ps. These medians follow whichever modes still carry the heat, so more scattering can raise them. Those figures are of the mean over directions. In the worst one, half of the heat is carried by modes that hold 0.14% of the heat capacity, and the carriers' velocities have a median component that way of 1.6 km/s, and their lifetimes a median of 11 ps. In the best, those are 0.22%, 2.1 km/s and 7.1 ps.", "By frequency, in steps of 20 cm⁻¹ from zero, the shares of the heat are 10, 45, 30, 6, 1, 2 and 2%, with 3% above 140. By branch, counted from the lowest at each wavevector, the first 6 carry 20, 36, 25, 3, 2 and 2%, and the other 120 together 11%.", "These are the 8 modes with the largest shares of the heat on this mesh of 126 wavevectors, each with its number of equivalent wavevectors, its frequency, speed and lifetime, and their joint share: branch 2 at q = (0, 1/3, 0), ×2, 16 cm⁻¹, 3.2 km/s, 83 ps, 7.1%; branch 3 at q = (0, 1/3, 0), ×2, 26 cm⁻¹, 5.1 km/s, 23 ps, 5.0%; branch 2 at q = (0, 1/3, 1/7), ×4, 28 cm⁻¹, 3.0 km/s, 20 ps, 4.5%; branch 3 at q = (0, 0, 1/7), ×2, 42 cm⁻¹, 4.9 km/s, 10 ps, 3.9%; branch 2 at q = (1/3, 1/3, 0), ×4, 28 cm⁻¹, 2.4 km/s, 21 ps, 3.5%; branch 3 at q = (0, 1/3, 1/7), ×4, 48 cm⁻¹, 4.5 km/s, 6.5 ps, 3.4%; branch 3 at q = (1/3, 1/3, −1/7), ×4, 52 cm⁻¹, 3.9 km/s, 7.1 ps, 3.0%; branch 3 at q = (1/3, 0, −1/7), ×2, 43 cm⁻¹, 4.4 km/s, 8.2 ps, 2.8%. The modes nearest Γ also stand for the longer waves that the mesh misses, so their shares, and those of the lowest frequencies, depend on the mesh. The four-phonon rates are sampled at random, so the lifetime and share of a mode that is scattered mostly that way can be far off.", "It would be 15% higher without four-phonon scattering, the same with one isotope of each element, and the same by relaxation times. Tunnelling between modes gives 29% of it, or 0.38 W/(m K), which is left out of the shares of the heat above. Our own correction for the longest sound waves, which phono3py's mesh samples poorly, gives 14% of the conductivity. In grains of 100 nm, whose walls scatter every phonon, it is 1.05 W/(m K), or 80% as much. That includes 0.38 W/(m K) of tunnelling, which was calculated again with the walls' scattering added to the modes' widths. Of the heat in those grains, tunnelling aside, half is carried below 42 cm⁻¹ and nine tenths below 102, and the lowest three branches carry 75%. With tunnelling, the conductivity within such a grain is 0.73 W/(m K) along a, 1.03 along b and 1.50 along c. Tunnelling isn't calculated again for the mean values without four-phonon scattering and with one isotope of each element, but is held at 0.38 W/(m K).", "By the fitted force constants, the lowest optical mode at Γ is 55 cm⁻¹, moving the atoms mostly along c, with 70% of its kinetic energy on Ga (31% on Ga3 and 25% on Ga2) and 30% on S (12% on S6); and the lowest mode of the waves that double the cell, at the zone-boundary point q = (1, 0, 0) ≡ (0, 1, 0), is 31 cm⁻¹, with 46% of its kinetic energy on Ga (28% on Ga1 and 14% on Ga2), 40% on S (12% on S5 and 11% on S3) and 14% on Mn. Under 40 cm⁻¹ the fit can be off by tens of cm⁻¹, and can hide a weak instability. A mode can be low because its atoms are heavy, so these shares needn't show which atom is held most loosely.", "At 600 K its phonons are strongly damped. Heat then also shifts their frequencies, which is left out, and can change the value by a third or more.", "A separate calculation of its harmonic spectrum, by frozen waves, found no imaginary mode at its own wavevectors.", "The remaining notes are on the crystal's structure and ground state.", "The crystal lies 14 meV per atom above another structure of this formula, one from the Materials Project in space group I-4.", "Without a U, the gap in r²SCAN of a compound with moments on an open d shell can be several times too narrow."]}, "run_times": {"this_property": ["Drawing of randomly displaced supercells: 11 s on 4 vCPUs (AMD EPYC).", "r²SCAN single point, 37 runs (spin-polarised): from 2.8 min (252 atoms, 2 k-points) to 15 min (420 atoms, 2 k-points) on 16 vCPUs (Intel Xeon), summing to 4.3 h.", "r²SCAN single point, 3 runs (420 atoms, spin-polarised): from 4.6 min (2 k-points) to 14 min (4 k-points) on 32 vCPUs (Intel Xeon), summing to 30 min.", "PBEsol+U single point, 2 runs (84 atoms, spin-polarised): 67 s (8 k-points) and 1.8 min (24 k-points) on 16 vCPUs (Intel Xeon).", "PBEsol+U relaxation (84 atoms, 8 k-points, spin-polarised, 5 steps): 73 s on 16 vCPUs (Intel Xeon).", "PBEsol+U single point with band energies, 2 runs (84 atoms, 24 k-points, spin-polarised): 5.0 min (bands at 27 k-points) and 12 min (bands at 55 k-points) on 16 vCPUs (Intel Xeon).", "PBEsol+U DFPT permittivity and Born charges with their ground state (84 atoms, 10 k-points, further k-points of its own for the field's response, spin-polarised): 50 min on 16 vCPUs (Intel Xeon).", "phono3py and FourPhonon, phonon Boltzmann transport with three-phonon scattering and randomly sampled four-phonon processes, after a fit of force constants to given forces (42 atoms, 126 three-phonon q-points): 20 min on 16 vCPUs (AMD EPYC).", "Together these used 109 vCPU-hours."]}}